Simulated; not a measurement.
{"material": "Pb(111) on CeO₂(111) (fluorite structure)", "family": "metal films on oxides and halides", "design": {"metal": "Pb(111)", "substrate": "CeO2(111)"}, "interface": "Pb(111) on CeO₂(111) (fluorite structure)", "metal_structure": "fcc", "model": "A clean film on a clean face, at 0 K. It is strained to a common cell with at least six of its atoms to a layer, and never to a smaller one or a multiple of that, even where the two lattices match, so it usually meets the face at many different sites. The work of adhesion is the work to part them, or twice the metal's surface energy if that is less. The contact angle follows from it by the Young–Dupré equation.", "method": "r²SCAN+rVV10 with PAW at 450 eV, in the DFT code. The learned potential PET-MAD searched for the face's reconstruction and the film's placing, and DFT relaxed the lowest that it found, with the ceramic's lower half held and the film's outer layers rigid. There is no dipole correction. Each material's crystal and surface energy, and an insulator's band edges, were calculated once beforehand, and aren't among this design's timed runs.", "check_against_measurements": {"summary": "The work of adhesion was compared with published wetting, mostly read at second hand (Harding 1970, Ogino 1973, Li 1992, Gladkikh 2015, and others). Nearly all is of liquid drops, whose works were divided by 0.78, the median ratio of the liquids' measured tensions to the calculated surface energies. On 46 pairs, changes were 0.73 J/m² off, against 0.84 for predicting none, but changes of substrate alone were no better than predicting none, and Fe, Co and Ni on silica came out about 1 J/m² too low. So the least change is supported only for a change of metal. A single contact angle, fitted to all pairs, does better, at 0.60. Pairs that reacted in the laboratory were left out, though some are allowed here, such as Ti on MgO. The angle was not scored, and the height and the barrier are unchecked. Three pairs that were found later, on Y₂O₃ and BaTiO₃, were missed by 0.4 to 0.6 J/m², and leave those figures nearly as they are. Only 16 of the listed crystals were compared, so the rest are unchecked, as are films of Sb, Bi and compounds.", "properties": {"work of adhesion": {"bar": "missed, with an error in a change of 0.73 J/m² where at most 0.45 was allowed, and 73% of signs right where 80% were needed", "least_change_taken_as_resolved": "0.8 J/m²"}}, "failed": {"a work of adhesion's change between two substrates": "an error in a change of 0.68 J/m², against a bar of 0.45 and 0.60 for predicting no change"}}, "known_limit": "The work to part is the strained film's, while the metal's surface energy is the unstrained one. The contact angle, the cap on the work of adhesion and any interface energy therefore mix the two, and may be biased where the strain changes the film's area by over 5%, as it does in this cell. The size of that bias wasn't calculated.", "warnings": ["A barrier below about 1 eV may be no barrier at all, since r²SCAN's Fermi level stops near its own conduction edge, which lies up to 0.8 eV below HSE06's.", "There is no Hubbard U, and no spin unless the metal is a magnet, so electrons that pass to the oxide's cations are poorly described."], "work_of_adhesion_J_per_m2": 0.61, "work_to_part_J_per_m2": 0.61, "work_to_part_before_sides_relax_J_per_m2": 1.12, "work_to_part_by_PET_MAD_J_per_m2": 0.57, "given_back_as_sides_relax_J_per_m2": {"film": 0.23, "ceramic": 0.28}, "contact_angle_degrees": 72, "metal_surface_energy_J_per_m2": 0.47, "ceramic_surface_energy_mean_of_both_faces_J_per_m2": 1.06, "first_layer_above_highest_ceramic_atom_angstrom": 2.43, "first_layer_to_nearest_ceramic_atom": {"Pb–O": {"least_angstrom": 2.35, "mean_angstrom": 2.72, "film_atoms": 9, "film_atoms_near_the_least": 7, "near_means_within_angstrom": 0.35}, "Pb–Ce": {"least_angstrom": 3.58, "mean_angstrom": 3.78, "film_atoms": 9, "film_atoms_near_the_least": 7, "near_means_within_angstrom": 0.35}}, "in_the_top_angstrom_of_a_cell_of_the_bare_face": "1 O and 1 Ce", "area_angstrom2": 89.1, "film_principal_strains": [-0.0349, -0.0349], "angle_as_laid_between_film_shortest_in_plane_bond_and_face_shortest_repeat_degrees": 19.1, "k_mesh": [3, 3, 1], "electron_barrier_with_HSE06_edges_eV": 0.82, "ceramic_HSE06_gap_on_its_mesh_eV": 3.7, "barrier_range_over_the_middle_atoms_eV": 0.34, "barrier_definition": "The bulk's HSE06 conduction edge, lined up on the electrostatic potential at the slab's middle atoms, less the slab's r²SCAN+rVV10 Fermi level. The range is the span of those atoms' line-ups. That span is between single sites of a thin, relaxed slab, and isn't the mean's error. In 173 test designs the innermost atoms alone moved the mean by at most about 0.25 eV.", "bulk_HSE06_and_r2SCAN_edges_seconds_on_16_CPUs": 5, "structure_relaxed_by_PET_MAD": {"cell_angstrom": [[-1.917, 9.959, 0.0], [-7.666, -6.639, 0.0], [0.0, 0.0, 30.68]], "elements": ["O", "O", "O", "O", "O", "O", "O", "Ce", "Ce", "Ce", "Ce", "Ce", "Ce", "Ce", "O", "O", "O", "O", "O", "O", "O", "O", "O", "O", "O", "O", "O", "O", "Ce", "Ce", "Ce", "Ce", "Ce", "Ce", "Ce", "O", "O", "O", "O", "O", "O", "O", "O", "O", "O", "O", "O", "O", "O", "Ce", "Ce", "Ce", "Ce", "Ce", "Ce", "Ce", "O", "O", "O", "O", "O", "O", "O", "Pb", "Pb", "Pb", "Pb", "Pb", "Pb", "Pb", "Pb", "Pb", "Pb", "Pb", "Pb", "Pb", "Pb", "Pb", "Pb", "Pb", "Pb", "Pb", "Pb", "Pb", "Pb", "Pb", "Pb", "Pb", "Pb", "Pb", "Pb", "Pb", "Pb", "Pb", "Pb", "Pb", "Pb", "Pb", "Pb"], "positions_angstrom": [[-3.835, 2.213, 5.5], [-1.918, 5.532, 5.5], [-7.668, 2.213, 5.5], [-1.918, -1.107, 5.5], [-7.668, -4.427, 5.5], [-5.751, -1.107, 5.5], [-5.751, 5.532, 5.5], [-5.751, 1.107, 6.263], [-3.835, 4.426, 6.263], [-1.918, 7.746, 6.263], [-3.835, -2.213, 6.263], [-1.918, 1.107, 6.263], [-7.668, -2.213, 6.263], [-7.668, 4.426, 6.263], [-7.668, -0.0, 7.05], [-5.751, 3.319, 7.05], [-3.834, 6.639, 7.05], [-5.751, -3.32, 7.05], [-3.834, -0.0, 7.05], [-1.918, 3.319, 7.05], [-0.001, -0.0, 7.05], [-5.751, 1.106, 8.576], [-3.834, 4.426, 8.576], [-1.918, 7.745, 8.576], [-3.834, -2.214, 8.576], [-1.918, 1.106, 8.576], [-7.668, -2.214, 8.576], [-7.668, 4.426, 8.576], [-7.666, 0.0, 9.373], [-5.75, 3.32, 9.373], [-3.833, 6.639, 9.373], [-5.75, -3.32, 9.373], [-3.833, 0.0, 9.373], [-1.917, 3.32, 9.373], [0.0, 0.0, 9.373], [-3.83, 2.224, 10.237], [-1.906, 5.527, 10.236], [-7.664, 2.214, 10.225], [-1.908, -1.109, 10.219], [-7.674, -4.432, 10.237], [-5.748, -1.099, 10.218], [-5.755, 5.529, 10.219], [-7.658, 0.03, 11.806], [-5.778, 3.311, 11.806], [-3.84, 6.627, 11.778], [-5.758, -3.308, 11.779], [-3.819, 0.002, 11.778], [-1.916, 3.32, 11.83], [0.023, -0.021, 11.807], [-3.829, 2.217, 12.536], [-1.916, 5.532, 12.537], [-7.665, 2.215, 12.548], [-1.911, -1.119, 12.504], [-7.67, -4.423, 12.539], [-5.74, -1.092, 12.504], [-5.766, 5.539, 12.503], [-5.682, 1.107, 13.496], [-3.897, 4.426, 13.483], [-1.951, 7.689, 13.494], [-3.835, -2.21, 13.462], [-1.881, 1.052, 13.483], [-7.635, -2.154, 13.488], [-7.698, 4.485, 13.495], [-8.008, 5.141, 15.799], [-3.452, 10.305, 15.776], [-9.573, 12.151, 16.773], [-5.75, 7.748, 15.854], [-4.278, 17.016, 15.79], [-9.126, 8.418, 15.779], [-6.555, 14.432, 15.769], [-3.829, 13.251, 16.674], [-6.847, 11.002, 15.788], [-9.501, 6.949, 19.274], [-4.472, 11.322, 19.264], [-8.95, 3.658, 19.378], [-7.001, 9.154, 19.093], [-3.807, 8.055, 19.016], [-10.207, 10.234, 19.35], [-6.352, 5.842, 19.055], [-5.107, 14.738, 19.313], [-7.604, 12.492, 19.359], [-3.195, 15.058, 22.319], [-5.751, 12.845, 22.319], [-2.556, 11.738, 22.319], [-8.306, 10.632, 22.319], [-5.112, 9.525, 22.319], [-1.917, 8.419, 22.319], [-7.667, 7.312, 22.319], [-4.473, 6.205, 22.319], [-7.028, 3.992, 22.319], [-8.306, 5.468, 25.18], [-3.195, 9.894, 25.18], [-9.584, 12.107, 25.18], [-5.751, 7.681, 25.18], [-4.473, 16.533, 25.18], [-8.945, 8.787, 25.18], [-7.028, 14.32, 25.18], [-3.834, 13.214, 25.18], [-6.39, 11.0, 25.18]]}, "structure_relaxed_by_DFT": {"cell_angstrom": [[-1.917, 9.959, 0.0], [-7.666, -6.639, 0.0], [0.0, 0.0, 30.68]], "elements": ["O", "O", "O", "O", "O", "O", "O", "Ce", "Ce", "Ce", "Ce", "Ce", "Ce", "Ce", "O", "O", "O", "O", "O", "O", "O", "O", "O", "O", "O", "O", "O", "O", "Ce", "Ce", "Ce", "Ce", "Ce", "Ce", "Ce", "O", "O", "O", "O", "O", "O", "O", "O", "O", "O", "O", "O", "O", "O", "Ce", "Ce", "Ce", "Ce", "Ce", "Ce", "Ce", "O", "O", "O", "O", "O", "O", "O", "Pb", "Pb", "Pb", "Pb", "Pb", "Pb", "Pb", "Pb", "Pb", "Pb", "Pb", "Pb", "Pb", "Pb", "Pb", "Pb", "Pb", "Pb", "Pb", "Pb", "Pb", "Pb", "Pb", "Pb", "Pb", "Pb", "Pb", "Pb", "Pb", "Pb", "Pb", "Pb", "Pb", "Pb", "Pb", "Pb"], "positions_angstrom": [[-3.835, 2.213, 5.5], [-1.918, 5.532, 5.5], [-7.668, 2.213, 5.5], [-1.918, -1.107, 5.5], [-7.668, -4.427, 5.5], [-5.751, -1.107, 5.5], [-5.751, 5.532, 5.5], [-5.751, 1.107, 6.263], [-3.835, 4.426, 6.263], [-1.918, 7.746, 6.263], [-3.835, -2.213, 6.263], [-1.918, 1.107, 6.263], [-7.668, -2.213, 6.263], [-7.668, 4.426, 6.263], [-7.668, -0.0, 7.05], [-5.751, 3.319, 7.05], [-3.834, 6.639, 7.05], [-5.751, -3.32, 7.05], [-3.834, -0.0, 7.05], [-1.918, 3.319, 7.05], [-0.001, -0.0, 7.05], [-5.751, 1.106, 8.576], [-3.834, 4.426, 8.576], [-1.918, 7.745, 8.576], [-3.834, -2.214, 8.576], [-1.918, 1.106, 8.576], [-7.668, -2.214, 8.576], [-7.668, 4.426, 8.576], [-7.666, 0.0, 9.373], [-5.75, 3.32, 9.373], [-3.833, 6.639, 9.373], [-5.75, -3.32, 9.373], [-3.833, 0.0, 9.373], [-1.917, 3.32, 9.373], [0.0, 0.0, 9.373], [-3.833, 2.223, 10.218], [-1.909, 5.526, 10.218], [-7.668, 2.212, 10.215], [-1.909, -1.109, 10.202], [-7.678, -4.431, 10.218], [-5.754, -1.099, 10.202], [-5.757, 5.525, 10.202], [-7.663, 0.026, 11.786], [-5.777, 3.307, 11.787], [-3.842, 6.624, 11.753], [-5.758, -3.308, 11.754], [-3.819, -0.002, 11.753], [-1.917, 3.319, 11.808], [0.022, -0.018, 11.786], [-3.831, 2.21, 12.492], [-1.92, 5.53, 12.492], [-7.668, 2.21, 12.513], [-1.907, -1.123, 12.464], [-7.669, -4.426, 12.492], [-5.742, -1.093, 12.464], [-5.768, 5.529, 12.464], [-5.682, 1.09, 13.46], [-3.901, 4.421, 13.456], [-1.962, 7.691, 13.459], [-3.834, -2.217, 13.42], [-1.884, 1.048, 13.454], [-7.636, -2.158, 13.456], [-7.691, 4.488, 13.462], [-8.06, 5.262, 15.771], [-3.342, 10.23, 15.731], [-9.587, 12.148, 16.441], [-5.753, 7.729, 15.768], [-4.384, 16.915, 15.777], [-9.123, 8.56, 15.733], [-6.705, 14.353, 15.734], [-3.834, 13.258, 16.331], [-6.73, 10.96, 15.772], [-9.559, 6.996, 18.951], [-4.456, 11.365, 18.945], [-8.936, 3.684, 19.076], [-7.01, 9.174, 18.982], [-3.844, 8.071, 18.982], [-10.251, 10.275, 19.071], [-6.388, 5.882, 18.991], [-5.144, 14.725, 18.949], [-7.634, 12.479, 19.067], [-3.187, 15.074, 21.966], [-5.743, 12.861, 21.966], [-2.548, 11.754, 21.966], [-8.298, 10.648, 21.966], [-5.104, 9.541, 21.966], [-1.91, 8.434, 21.966], [-7.659, 7.328, 21.966], [-4.465, 6.221, 21.966], [-7.02, 4.008, 21.966], [-8.298, 5.484, 24.827], [-3.187, 9.91, 24.827], [-9.576, 12.123, 24.827], [-5.743, 7.697, 24.827], [-4.465, 16.549, 24.827], [-8.937, 8.803, 24.827], [-7.02, 14.336, 24.827], [-3.826, 13.229, 24.827], [-6.382, 11.016, 24.827]]}, "notes_on_the_results": {"warnings": ["The ceramic's top, from which the height is taken, is at its highest O, and 0.22 Å above the bare face's. Of the atoms in its outer 1 Å, 7 of 7 O have risen by 0.18 to 0.22 Å. The rest have kept their heights within 0.1 Å."]}, "run_times": ["search of a film's placings with PET-MAD (99 atoms): 91 s on 16 vCPUs (AMD EPYC).", "r²SCAN+rVV10 relaxation of a slab, 3 runs (63 to 99 atoms): 375 to 2,456 s each on 16 vCPUs (AMD EPYC, Intel Xeon).", "r²SCAN+rVV10 relaxation of a slab, 2 runs (36 atoms): 56 to 804 s each on 16 vCPUs (AMD EPYC, Intel Xeon).", "r²SCAN+rVV10 levels of a slab (99 atoms): 475 s on 16 vCPUs (AMD EPYC)."]}